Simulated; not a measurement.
{"step": "SiI* → I* + Si*", "covered_by": "Si*, 19 in the cell, or 16.9 a nm²", "face": "Mo(110)", "about": "Part of a network of reactions for the thermal atomic layer deposition of Mo on itself. The slab was cut from the crystal at rev-vdW-DF2's lattice (a = 3.149 Å), and is 6.7 Å thick, with its lowest 50% of atoms held. In rev-vdW-DF2's tests of this slab with Cl, CO and an adatom, a finer k-mesh than the energies' moved an energy of adsorption by up to 0.03 eV (1.5%), a wider cell (where the site was the same) by 0.02 eV (0.8%), and more held layers by 0.02 eV (0.9%), where the percentages are of those energies' mean size. ", "method": "Plane-wave PAW DFT in our DFT code. rev-vdW-DF2 made the structures and vibrations, from starts that learned potentials proposed, and r²SCAN+rVV10, optB88-vdW and RPBE are single points on those structures. optB88-vdW is close kin to rev-vdW-DF2, so their agreement shows little. RPBE has no dispersion, so it binds large fragments too weakly, to the slab and to each other. A star marks what is adsorbed. Energies are electronic, with no zero-point energy unless they say so. PET-MAD ran with D3 dispersion. The slab is Mo64, with its lowest 32 atoms held, in a cell of 1.12 nm² by 25 Å, with a dipole correction. Its k-mesh is 2×2 shifted for structures and 3×3 for energies, which are extrapolated from a Gaussian smearing of 0.2 eV. Each energy had a search for lower electronic states. rev-vdW-DF2's also tested for a magnet, and the other methods have spin only where it found one. In a bond or a structure the slab's atoms are marked (s) and the layer's (l), and z is from the slab's highest atom under the layer alone. Atoms count as bonded within 1.22 times the sum of their covalent radii plus 0.1 Å, and hollows of different stacking aren't told apart. Wavenumbers are with the slab held still, so by the reduced mass the stretch of a bond to one of its atoms is too low, by up to about half where that atom is much the lighter. The layer is held still too, so the stretch of a heavy atom's bond to one of its light atoms can be several times too low. The layer serves as the surface. Its atoms stay near their places in the lowest arrangement found in which all touch the slab, and none of the slab's moves by over about 1.8 Å. Each energy is taken against that layer alone. Whatever the equation names is added to the whole layer. Whether such a layer would form, or last at a process's temperature, isn't tested here. Each reactant and product is at its lowest found, in a cell of its own with the whole layer.", "the_layer_alone_in_rev-vdW-DF2": {"copies_by_their_bonds": {"Si to 3 Mo": 14, "no bond to the slab": 2, "Si to 4 Mo": 2, "Si to 1 Mo": 1}, "contacts_of_bonding_length_between_copies": {"Si–Si": 34}}, "search": "The learned potential PET-MAD began 18 scans and 40 guesses with the bonds half made, and refined the lowest. DFT tried 3 of its lowest paths, and a lower one may exist. Moves between sites are taken to be faster than the step.", "known_errors": ["Against 15 barriers of small molecules on Ru, Rh, Ir and NiAl, derived from measurements (three are those of functionals that match molecular beams, one of them RPBE), the mean absolute error was 0.41 eV (46% of the mean size) in rev-vdW-DF2, 0.50 (55%) in r²SCAN+rVV10, 0.35 (39%) in optB88-vdW and 0.16 (18%) in RPBE. On average rev-vdW-DF2 put the 7 from the gas 0.56 eV (77%) too low, the 5 splittings on the surface 0.29 eV (31%) too low and the 3 recombinations 0.28 eV (22%) too high. In rev-vdW-DF2, 29 differences between them of over 0.2 eV (0.87 on average) were 58% off, and 86% had the right sign. So rev-vdW-DF2 missed our pass mark (0.2 eV and 25%, with differences under 50% off and 85% right in sign). RPBE met it. Trends between faces are barely tested. No measured case had a halogen, a precursor or a large ligand, or was on Mo or a silicide.", "That check is of clean faces. Among spectators only two values were checked, water's binding among O on Ru and CO's barrier to burning among O on Rh (with 0.44 of a layer, against the measured 0.5), and the mean absolute error was 0.18 eV (20% of the mean size) in rev-vdW-DF2, 0.33 (37%) in r²SCAN+rVV10, 0.18 (21%) in optB88-vdW and 0.27 (30%) in RPBE. These are too few for a pass.", "A lower arrangement may exist. A fragment that is no step's reactant has seldom had such a start.", "Of 161 random states and tops on covered faces, a search twice as long from another seed found one lower by over 0.1 eV for 29 (18%), by 1.12 eV at most, and only a higher one for 25. It found one for 1 of the 2 that had none.", "In 14 random cases with no spin in the narrower cells, VASP's r²SCAN+rVV10 gave the saddles' heights over their two ends within 0.008 eV of this program's on average (1.0% of their mean size), and 0.04 eV at worst."], "outcome": "The top is a saddle that was converged on DFT's forces, with a negative curvature along its mode. DFT relaxations from its two sides gave the structures before and after it. Those could stop at 0.05 eV/Å, so either may be a shelf and no true minimum.", "top_above_the_reactants_eV": {"covered": {"rev-vdW-DF2": 0.41, "r²SCAN+rVV10": 0.43, "optB88-vdW": 0.46, "RPBE": 0.49, "range": "0.08 eV, 18% of their mean size (0.05 eV without RPBE)"}, "clean": {"rev-vdW-DF2": 0.13, "r²SCAN+rVV10": 0.15, "optB88-vdW": 0.14, "RPBE": 0.24}}, "top_above_the_products_eV": {"covered": {"rev-vdW-DF2": 0.28, "r²SCAN+rVV10": 0.31, "optB88-vdW": 0.32, "RPBE": 0.39, "range": "0.11 eV, 34% of their mean size (0.04 eV without RPBE)"}, "clean": {"rev-vdW-DF2": 1.43, "r²SCAN+rVV10": 1.52, "optB88-vdW": 1.39, "RPBE": 1.15}}, "reaction_energy_eV": {"covered": {"rev-vdW-DF2": 0.13, "r²SCAN+rVV10": 0.12, "optB88-vdW": 0.13, "RPBE": 0.09, "range": "0.04 eV, 34% of their mean size (0.01 eV without RPBE)", "signs": "agree"}, "clean": {"rev-vdW-DF2": -1.29, "r²SCAN+rVV10": -1.37, "optB88-vdW": -1.25, "RPBE": -0.91}}, "rise_of_the_top_from_the_clean_face_eV": {"rev-vdW-DF2": 1.57, "r²SCAN+rVV10": 1.89, "optB88-vdW": 1.58, "RPBE": 1.62, "range": "0.32 eV, 19% of their mean size (0.32 eV without RPBE)", "signs": "agree"}, "rates": {"about": "By transition-state theory, at kT/h over the highest in free energy of the top and the two sides, with no tunnelling, diffusion or count of equivalent paths. Where two fragments meet, a constant is per site, and is to be multiplied by both coverages. The adsorbate's atoms vibrate harmonically on a rigid slab, with imaginary modes and those under 50 cm⁻¹ raised to that, which understates the entropy of what is loosely bound. They leave out the layer's own vibrations and the entropy of its arrangements.", "°C": [200, 300, 400], "forward": {"rev-vdW-DF2_zero_point_change_to_the_top_eV": -0.03, "rev-vdW-DF2_prefactor_over_the_top_at_300_°C_per_s": "6.8e+12", "log10_rate_constant_per_s": {"rev-vdW-DF2": [8.7, 9.5, 10.0], "r²SCAN+rVV10": [8.5, 9.3, 9.9], "optB88-vdW": [8.2, 9.1, 9.7], "RPBE": [7.9, 8.8, 9.4], "range": [0.8, 0.7, 0.6], "range_without_RPBE": [0.5, 0.4, 0.3]}}, "backward": {"rev-vdW-DF2_zero_point_change_to_the_top_eV": -0.02, "rev-vdW-DF2_prefactor_over_the_top_at_300_°C_per_s": "5.1e+12", "log10_rate_constant_per_s": {"rev-vdW-DF2": [9.8, 10.4, 10.7], "r²SCAN+rVV10": [9.5, 10.1, 10.5], "optB88-vdW": [9.4, 10.0, 10.4], "RPBE": [8.7, 9.4, 9.9], "range": [1.1, 1.0, 0.8], "range_without_RPBE": [0.4, 0.4, 0.3]}}}, "in_rev-vdW-DF2": {"apart": {"SiI*": "Si to 3 Si", "I*": "I to 1 Si", "Si*": "Si to 3 Si"}, "along_the_path": {"before": {"eV_against_the_top_on_the_structures_mesh": 0.0, "parting_Si1–I2_Å": 2.79, "bonded": "Si to 3 Si; I to 1 Si"}, "top": {"eV_against_the_top_on_the_structures_mesh": 0.0, "parting_Si1–I2_Å": 2.88, "bonded": "Si to 3 Si; I to 1 Si"}, "after": {"eV_against_the_top_on_the_structures_mesh": -0.28, "parting_Si1–I2_Å": 5.85, "bonded": "Si to 3 Si; I to 1 Si"}}, "at_the_top": {"bonds_to_the_slab_Å": {"Si1–Si(l)": [2.43, 2.52, 2.54], "I2–Si(l)": [2.78]}, "own_bonds_Å": {"Si1–I2": 2.88}, "bader_charge_e": -0.03, "bader_charges_e": {"Si1": 0.31, "I2": -0.35}, "work_function_eV": {"the_layer_alone": 4.85, "with_it": 4.9}, "wavenumbers_cm-1": "25 44 61 110 214 266", "structure_Å": "Si1 0.00 0.00 3.54; I2 -1.21 2.02 5.20; Si(l) -0.83 -1.62 1.78; Si(l) -1.43 0.89 1.64; Si(l) 1.10 1.25 1.77; Si(l) -1.38 4.22 3.51"}}, "notes": ["The equation's Si* is a further atom on the whole layer, which is often bound more weakly than the layer's own, and its coverage isn't the layer's.", "On the clean face, the saddle's mode hardly changes the reacting Si–I distance, so it's mainly another motion, such as a turn, a slide or an approach to the slab."], "doubts": ["Some of these results are doubtful; see the notes after them."], "notes_on_the_results": {"doubts": ["SiI* moves an atom of the slab or the layer by 0.85 Å, so it doesn't simply lie on the face as that was cut.", "On a rigid slab the saddle has no imaginary mode, so its lowest one is left out of the rates."]}, "run_times": ["a search for a fragment's layers with the learned potential PET-MAD (89 atoms): 1,412 s on 16 vCPUs (AMD EPYC).", "anneals by molecular dynamics, and relaxations with a learned potential, and not DFT (83 atoms): 107 s on one shared H100.", "relaxations with a learned potential, and not DFT (83 atoms): 2 s on one shared H100.", "rev-vdW-DF2 relaxation of a slab in our DFT code, 5 runs (83 atoms): 49 to 159 s each on 16 vCPUs (AMD EPYC, Intel Xeon).", "rev-vdW-DF2 single point on a slab in our DFT code, with a search for lower electronic states, 4 runs (83 to 85 atoms): 28 to 1,250 s each on 16 vCPUs (AMD EPYC, Intel Xeon).", "a search for a fragment's poses with the learned potential PET-MAD (85 atoms): 204 s on 16 vCPUs (Intel Xeon).", "a search for a step's saddles with the learned potential PET-MAD (85 atoms): 665 s on 16 vCPUs (AMD EPYC).", "rev-vdW-DF2 search for a saddle and its ends in our DFT code, with the learned potential PET-MAD choosing the steps (85 atoms): 930 s on 16 vCPUs (AMD EPYC).", "r²SCAN+rVV10 single point on a slab in our DFT code, with a search for lower electronic states, 2 runs (83 to 85 atoms): 163 to 182 s each on 16 vCPUs (AMD EPYC).", "optB88-vdW single point on a slab in our DFT code, with a search for lower electronic states, 2 runs (83 to 85 atoms): 69 to 72 s each on 16 vCPUs (AMD EPYC, Intel Xeon).", "RPBE single point on a slab in our DFT code, with a search for lower electronic states, 2 runs (83 to 85 atoms): 54 to 134 s each on 16 vCPUs (Intel Xeon).", "rev-vdW-DF2 force constants of an adsorbate by finite differences in our DFT code (85 atoms): 516 s on 16 vCPUs (Intel Xeon)."]}